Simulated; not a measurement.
{"film": "Ni2Al3", "face": "Ni₂Al₃(10-11)", "precursor": "NiCp2", "co_reactants": ["Al(CH3)2Cl", "H2"], "abbreviations": {"CpH": "cyclopentadiene, C5H6", "Cp": "cyclopentadienyl, C5H5"}, "about": "A calculated cycle of thermal atomic layer deposition (ALD), in growth on one face of the film itself, so it says nothing of nucleation on another material. Its values are calculated, and use a measurement only where they say so. The precursor and the process may never have been tried, and volatility wasn't calculated. * marks an adsorbed species, (g) a gas and (s) a solid. Formulas show which atoms are joined, and no multiple bonds.", "caveat": "In rev-vdW-DF2's tests of this slab with Cl, CO and an adatom, a finer k-mesh than the energies' moved an energy of adsorption by up to 0.01 eV (0.9%), a wider cell (where the site was the same) by 0.01 eV (0.9%), and more held layers by 0.04 eV (2.9%), where the percentages are of those energies' mean size.", "series": ["Thermal ALD on Ni₂Al₃(10-11) with Al(CH3)2Cl and then H2, in which the metal's precursor changes", "Thermal ALD on Ni₂Al₃(10-11) from NiCp2, in which the co-reactant changes", "Thermal ALD from NiCp2 and Al(CH3)2Cl and then H2, in which the film or its face changes"], "conditions": "NiCp2 at 10 Pa for 2 s, then Al(CH3)2Cl at 100 Pa for 10 s, then H2 at 100 Pa for 10 s, each followed by 5 s in vacuum. Single Al(CH3)2Cl units are in equilibrium with larger molecules, which are taken to land as such units with no barrier.", "method": {"slab": "The slab was cut from the crystal at rev-vdW-DF2's lattice (a = 4.023, c = 4.895 Å), and is 8.5 Å thick, with its lowest 56% of atoms held and Al outermost. In rev-vdW-DF2 it had the lowest surface energy of 27 endings of 9 low-index faces that aren't polar, each in its smallest cell, at chemical potentials midway between those of the film's equilibria with its two neighbouring solids.", "dft": "Plane-wave PAW DFT in our DFT code. Each adsorbed fragment and each step was calculated alone on a slab about 11 to 14 Å wide. Learned potentials proposed poses and paths, and rev-vdW-DF2 gave the structures and the adsorbates' harmonic vibrations. r²SCAN+rVV10, optB88-vdW and RPBE are single points on those. optB88-vdW is close kin to rev-vdW-DF2, so their agreement shows little. RPBE has no dispersion, and can leave a molecule unbound on those structures, which acts as a false barrier to its landing, so its kinetics means little for bulky precursors.", "network": "The steps were listed by rule: the loss of each ligand, the scissions of small fragments, chosen transfers of H and of ligands, and the ways to volatile products. A step outside that list may be faster. A metal complex or silane that any of our cycles doses is taken only in the pose in which it lands, even where a step makes it on the face. Some have a form that is lower by 0.2 to about 2 eV, so such a step can be far too slow. A larger ligand breaks down only by the one or two routes that a rough search with the learned potential PET-MAD found easiest, and takes H in one order. That choice matters: for one Ru precursor, adding other cycles' carbon fragments cut the growth 7 to 600 times, and the precursor's own deposition thousands of times. The co-reactant by itself runs on all this cycle's steps, which depend on the precursor's ligands, so its own deposit, and whether growth counts as self-limited, can differ greatly between cycles on one face.", "rates": "Harmonic transition-state theory, on the adsorbates' own modes less a saddle's lowest, with those under 50 cm⁻¹ raised to that, and ideal gases with their full entropy. There's no tunnelling, and equivalent paths count once. Diffusion and a molecule's landing in its adsorbed state are assumed to have no barrier. An atom joins or leaves a solid, with no barrier, as a bare adatom. On a flat face a lone one usually lies well above the solid, so the last ligand may leave more easily at a real step or island. A metal atom can also do so with one of the face's O, as at a kink, and in a further run with one halogen. Either can give etching, which may or may not be real. Where DFT's layers of a compound film's own elements, or of Al or Zn, gather into islands, atoms also pass straight between those and the solids, which can speed etching as well as growth, though a step's values are a lone adatom's. Other atoms first have to leave theirs.", "simulation": "Our own mean-field rate equations, with 15 sites a nm² and nothing fitted to measurements, ran from the clean face for up to 100 cycles. Residues can go on building up for thousands, so even a growth that isn't marked as still changing may later fall, or stop. By-products never return, one with a metal, Si or B but no C or H leaves no faster than its vapour pressure in that functional allows (where it isn't also a reactant, and the calculated solids and 100 Pa of O2 can make it up; RPBE's is often many powers of ten above the others', and can give false etching), and the face keeps its structure. In a cycle, residues stay on top and block the face, and a solid that their chemical potentials favour is only noted. The precursor was also run by itself, on the steps that all its cycles on this face share, and once more with its metal's carbides, nitrides, oxides and phosphides free to grow and one atomic layer of the film within reach. Any carbon of its own can also become graphite, with no barrier, in a third such run, and in no other. In those three its own O, and its N except on a nitride, are crowded as its other fragments are. No other solid has a surface of its own, so the model can miss the growth of an oxide that ends a real window. The cycles ended sooner only where they repeated exactly, or were very slow to integrate. Any others are marked as still changing if their deposit varied by over 5% plus 0.005 atoms a nm² in the last 30, unless they swing. A swing's mean can depend on the time steps. The metal and each calculated compound of the film's two elements can grow, with no barrier to nucleation or to mixing, though a bare metal atom reaches a compound only through its pure solid, and one atomic layer of the earlier film can react in each cycle, or in the whole of a reactant's run by itself. Many windows rest on that depth. Bare foreign adatoms that are under 1e-20 a site name no solid, unless the face also holds islands of them, or bare carbon chains.", "crowding": "A fragment's binding weakens as in DFT's layers of it, or of one with the same two or more atoms other than H, and steeply beyond the densest, which a small cell can make too sharp for a large ligand. Any other, and NH3, is raised by the layer's spreading pressure times its van der Waals footprint, and if it's volatile by at most its binding. Any attraction in DFT's layers is left out, unless single atoms gather into islands. A gas with a calculated vapour pressure counts as volatile above 1e-4 Pa, a sharp switch that can itself start or stop the growth. Only this cycle's own layers lend their curves, so another cycle on this face may crowd the same fragment differently. A molecule that may lie on top of the layer takes almost no room, so one that evaporates slowly can pile up past a layer. A metal complex's saddle is raised as its reactants are, and any other by the mean of its two sides. There are no hydrogen bonds between unlike species, so NH3 and H2O are hindered too much. In 5678 of our rev-vdW-DF2 calculations of a fragment or a saddle in a layer of another, made after this rule was chosen, the mean rise was 0.52 eV, and 0.80 eV by this rule, whose mean error was 0.50 eV (77% of the rises' mean size). 40% of those layers were of O, CO, Cl or F, and 75% on pure metals. A full layer can jam, since a step's products need their whole size in it, which can give a false lack of growth. Growth can be very sensitive to those sizes: making one residue 7% smaller cut one cycle's a hundredfold, and giving fragments that differ only in H their own sizes, in place of one, moved some onsets by over 200 K, in several functionals alike. The model also assumes that H crowds only H, that bare metal atoms crowd only each other, that a co-reactant's own O, N, halogen, Si, B, Al or Zn species crowd only each other (but for O beside a halide or oxide precursor), and that all the rest crowd each other. In DFT's layers those groups do crowd each other. The assumption stands in for a real layer's defects and for reactions on top of it, so the groups' amounts can add up to more than a real face holds. One further run has a single group. Where a layer was calculated in two cells, and its lone fragment binds more strongly in the wider one than in the narrower, that gain is left out, as is any smaller repulsion."}, "checks_against_measurements": ["This model missed our pass mark against published processes (70% of each outcome right, and temperatures within 50 K, better than guessing their median and 75% in order). So did an earlier version, whose cases guided its changes. It ran at its own doses, on flat faces, and is fitted to no case, but wasn't built blind to any. Growth counted, self-limited or not, at any temperature that the paper tried, unless one foreign solid stayed favoured. The figures are rev-vdW-DF2's. Its new cases are too few for a pass. Of 6 processes that grew the metal, it grew it in 3, but all of those are just old cases with one more dose. In 6 that grew an oxide or a nitride, it grew no metal, but nothing else either. For 7 precursors, its temperatures of decomposition were a mean 219 K from the published ones (42% of the absolute temperature; +162 K with its sign), or 120 K (23%; +40 K) if their carbon can become graphite, against 85 K for guessing their median. Many of the published ones are only upper bounds, and one is disputed. On the old cases, which are no test of the changes, it grew the metal in 19 of the 24 that did (RPBE in 4, and rev-vdW-DF2 in 2 if every adsorbate crowds every other), and wrongly in 3 of the 11 that didn't. It was off by 78 K (16%; +58 K) in 18 lowest reported temperatures of growth, against 47 K for guessing, and by 267 K (50%; +255 K) in 8 of decomposition, or 126 K (24%; +37 K) with graphite, against 86 K. Temperatures outside 50 to 650 °C count as those ends, and without graphite 9 of the 15 precursors didn't decompose below 650 °C. Most of the processes that grew the metal burn the ligands of Ru, Rh or Ir, and none confirms the model's growth from a chloride, or of a silicide or an aluminide.", "The model also missed our pass mark on published processes for Co, Cu, Ni, Pt, W and four nitrides, with no silicide or aluminide among them. They were listed beforehand, but the model was then changed after runs on closely related cycles, and a few weren't calculated. In rev-vdW-DF2 it grew the metal in 13 of 15 that did (7 if every adsorbate crowds every other, and 4 in RPBE), though two of those were only a Cu precursor's own decomposition. The count stayed at 13 until more of nitrogen's steps were added, which made it 14, but that came after these results had been seen, so the gain is no test. It grew the metal in just 2 of 12 more that had been set aside as poorer tests. It grew a conducting nitride in 2 of 10 that did, and only from 450 °C. Of 28 that gave an oxide, another nitride or nothing, it wrongly grew the conductor in 11 (4 with that crowding), and nothing in 14. With O₂ or O₃ as the only co-reactant, all 12 processes of Co, Cu, Ni and W really gave oxides, but it gave the metal in 7. It was off by a mean 122 K (23% of the absolute temperature; +89 K with its sign) in 11 lowest reported temperatures of growth, most of all on the nitrides, against 79 K for guessing their median. In 11 temperatures of decomposition, many only bounds and none on Cu or Ni, it was off by 264 K (51%; +264 K), or 135 K (26%; +84 K) with graphite, against 66 K. Those figures count as 650 °C the 2 that didn't grow below that, and the 7 that didn't decompose (1 with graphite).", "Against the tabulated enthalpies of 26 whole reactions of 12 precursors (halides, carbonyls and RuO₄), for each molecule of precursor, the mean absolute error was 1.57 eV (47% of the mean size) in rev-vdW-DF2, 1.59 (47%) in r²SCAN+rVV10, 1.94 (57%) in optB88-vdW and 1.76 (52%) in RPBE. Every one was too far uphill in every method, so the methods' spread doesn't show this error. VASP repeated three of them in all but RPBE, and was a further 0.05 to 0.36 eV uphill (2% to 13% of the error). In rev-vdW-DF2, 93 differences between them of over 0.3 eV (5.1 on average) were 15% off, and 95% had the right sign. So rev-vdW-DF2 missed our pass mark (0.5 eV and 15%). For 3 that burn two precursors' ligands, the mean absolute error was 5.53 eV (8.9% of the mean size) in rev-vdW-DF2, 4.46 (7.1%) in r²SCAN+rVV10, 5.67 (9.1%) in optB88-vdW and 4.88 (7.8%) in RPBE. So rev-vdW-DF2 missed our pass mark (the same).", "Against 15 barriers of small molecules on Ru, Rh, Ir and NiAl, derived from measurements (three are those of functionals that match molecular beams, one of them RPBE), the mean absolute error was 0.41 eV (46% of the mean size) in rev-vdW-DF2, 0.50 (55%) in r²SCAN+rVV10, 0.35 (39%) in optB88-vdW and 0.16 (18%) in RPBE. On average rev-vdW-DF2 put the 7 from the gas 0.56 eV (77%) too low, the 5 splittings on the surface 0.29 eV (31%) too low and the 3 recombinations 0.28 eV (22%) too high. In rev-vdW-DF2, 29 differences between them of over 0.2 eV (0.87 on average) were 58% off, and 86% had the right sign. So rev-vdW-DF2 missed our pass mark (0.2 eV and 25%, with differences under 50% off and 85% right in sign). RPBE met it. Trends between faces are barely tested. No measured case had a halogen, a precursor or a large ligand, or was on Mo or a silicide.", "Against 9 binding energies of H, O and small molecules on Ru, Rh and Ir, derived from measurements, the mean absolute error was 0.33 eV (29% of the mean size) in rev-vdW-DF2, 0.49 (43%) in r²SCAN+rVV10, 0.33 (29%) in optB88-vdW and 0.29 (25%) in RPBE. In rev-vdW-DF2, all of them were too strong. RPBE's error is mostly that of NH₃ and two alkanes, which it binds too weakly or not at all. In rev-vdW-DF2, 7 differences between them of over 0.2 eV (0.61 on average) were 25% off, and 100% had the right sign. So rev-vdW-DF2 missed our pass mark (0.2 eV and 25%, with differences under 50% off and 85% right in sign). Trends between faces are barely tested. No measured case had a halogen, a precursor or a large ligand, or was on Mo or a compound."], "this_network": {"fragments": 76, "steps": {"with a saddle": 101, "with no saddle on their lowest proposed path": 1, "with an estimated top": 2, "dropped, since a fragment of theirs falls apart by itself": 1}, "layers": 13}, "how_steps_are_given": "Each functional's list is the reaction energy and the barrier (electronic, in eV), and log10 of the rate constant per second at 200, 300 and 400 °C. All are for the bare face, and count from reactants that lie apart, so crowding changes them. A rate is the constant times each reactant's coverage, and a landing's is for one site at its dose's pressure. The bonds and the prefactor are rev-vdW-DF2's, and the prefactor goes with the electronic barrier at 300 °C. The lists of fastest steps rank only scissions, chosen transfers and desorption, and not additions or most other reverse steps, which may be faster.", "cycle": {"simulation": "rev-vdW-DF2's at 400 °C", "outcome": "no growth of Ni2Al3, with solid C favoured; the co-reactant by itself, from the clean face, goes on depositing its own metal", "route": "A closed route for one unit of film, which doesn't run at any useful rate. It's pieced together from the commonest steps in any of that simulation's cycles, with a preference for taking up a co-reactant and for ordinary by-products.", "net": {"reaction": "2 NiCp2(g) + 3 [Al(CH3)2Cl]2(g) + 31/6 H2(g) → Ni2Al3(s) + 3 Al(CH3)Cl2(g) + 4 CpH(g) + 2/3 C2H4(g) + 23/3 CH4(g)", "electronic energy, and free energy at 200, 300 and 400 °C with each gas at 1 bar, in eV": {"rev-vdW-DF2": [-5.0, -7.64, -8.31, -8.92], "r²SCAN+rVV10": [-4.16, -6.8, -7.46, -8.08], "optB88-vdW": [-4.45, -7.09, -7.76, -8.38], "RPBE": [-6.23, -8.87, -9.54, -10.16]}, "agreement": "The functionals agree on the sign at 300 °C, where they differ by up to 2.08 eV, or 25% of its mean size.", "by_other_methods": {"about": "Enthalpy at 298 K, partly from measurement. The gases and the solid's free atoms are in each method, in Gaussians, with rev-vdW-DF2's vibrations. The atoms condense by their elements' measured enthalpies of sublimation (CRC Handbook, 2000), and a compound forms from its elements in rev-vdW-DF2. It has no spin–orbit coupling, whose lowering of a heavy atom would put deposition further downhill. No rate or simulation uses it. Against the tabulated enthalpies of 12 reductions of gaseous halides and oxides by H₂, the mean absolute error was 0.46 eV (20% of the mean size) in ωB97M-V, 0.55 (23%) in ωB97M(2) and 0.35 (15%) in CCSD(T). So ωB97M-V missed our pass mark (0.5 eV and 15%). On the 26 reactions by which the slabs' methods were checked, the mean absolute error was 0.72 eV (21% of the mean size) in ωB97M-V, 0.85 (25%) in ωB97M(2) and 0.32 (9.4%) in CCSD(T). On the 3 that burn ligands, the mean absolute error was 1.68 eV (2.7% of the mean size) in ωB97M-V, 1.68 (2.7%) in ωB97M(2) and 0.32 (2.1%) in CCSD(T) (on the 1 that gave a value). No scored case had Rh or Ir. The double hybrid ωB97M(2) can break down on Ni and Co complexes: it gives 4.0 eV for Ni(CO)4 → Ni + 4 CO, over twice CCSD(T)'s 1.9. No scored case had Co.", "enthalpy_at_25_°C_eV": {"CCSD(T)": -2.75, "ωB97M-V": -3.59, "ωB97M(2)": -2.0}}}, "doses": [{"dose": "NiCp2", "sum": "2 NiCp2(g) + 4/3 Al(CH3)* + 5/3 Al* → Ni2Al3(s) + 4 CpH(g) + 4/3 C*", "steps": [{"step": "NiCp2(g) → NiCp2*", "times": "2", "rev-vdW-DF2": [-1.91, 0.0, 3.8, 3.7, 3.7], "r²SCAN+rVV10": [-1.6, 0.0, 3.8, 3.7, 3.7], "optB88-vdW": [-1.95, 0.0, 3.8, 3.7, 3.7], "RPBE": [-0.85, 0.0, 3.8, 3.7, 3.7]}, {"step": "NiCp2* → Ni(Cp)* + (Cp)*", "times": "2", "note": "Its top is the highest of several saddles.", "rev-vdW-DF2": [-3.15, 2.4, 4.3, 5.6], "r²SCAN+rVV10": [-3.32, 1.0, 3.4, 5.1, 6.3], "optB88-vdW": [-3.19, 1.05, 2.8, 4.7, 5.9], "RPBE": [-2.71, -0.3, 2.0, 3.7], "bonds_at_the_saddle": "Ni–C 2.16 Å", "log10_prefactor": 13.9}, {"step": "Ni(Cp)* → Ni* + (Cp)*", "times": "2", "rev-vdW-DF2": [0.71, 1.43, -2.2, 0.2, 2.0], "r²SCAN+rVV10": [1.11, 1.73, -5.3, -2.4, -0.2], "optB88-vdW": [0.59, 1.36, -1.5, 0.8, 2.5], "RPBE": [0.89, 1.75, -5.6, -2.6, -0.4], "bonds_at_the_saddle": "Ni–C 2.28 Å", "log10_prefactor": 12.8}, {"step": "Al(CH3)* → Al* + CH3*", "times": "4/3", "rev-vdW-DF2": [-0.22, 0.72, 4.6, 5.9, 6.8], "r²SCAN+rVV10": [-0.18, 0.81, 3.6, 5.1, 6.1], "optB88-vdW": [-0.22, 0.76, 4.2, 5.5, 6.5], "RPBE": [-0.11, 0.93, 2.4, 4.0, 5.2], "bonds_at_the_saddle": "Al–C 2.46 Å", "log10_prefactor": 12.2}, {"step": "CH3* → CH2* + H*", "times": "4/3", "rev-vdW-DF2": [-0.02, 1.44, -1.7, 0.7, 2.4], "r²SCAN+rVV10": [0.0, 1.56, -2.9, -0.3, 1.5], "optB88-vdW": [-0.07, 1.49, -2.2, 0.3, 2.1], "RPBE": [0.02, 1.5, -2.4, 0.2, 1.9], "bonds_at_the_saddle": "C–H 1.63 Å", "log10_prefactor": 13.4}, {"step": "CH2* → CH* + H*", "times": "4/3", "rev-vdW-DF2": [-0.58, 1.22, 1.4, 3.5, 4.9], "r²SCAN+rVV10": [-0.78, 1.17, 2.0, 4.0, 5.4], "optB88-vdW": [-0.6, 1.27, 1.0, 3.1, 4.6], "RPBE": [-0.43, 1.39, -0.3, 2.1, 3.7], "bonds_at_the_saddle": "C–H 1.60 Å", "log10_prefactor": 14.3}, {"step": "CH* → C* + H*", "times": "4/3", "rev-vdW-DF2": [0.57, 1.95, -6.3, -2.9, -0.5], "r²SCAN+rVV10": [0.58, 2.11, -8.0, -4.3, -1.7], "optB88-vdW": [0.5, 1.93, -6.1, -2.7, -0.3], "RPBE": [0.61, 2.03, -7.1, -3.6, -1.0], "bonds_at_the_saddle": "C–H 1.79 Å", "log10_prefactor": 14.3}, {"step": "(Cp)* + H* → CpH*", "times": "4", "rev-vdW-DF2": [0.13, 0.9, 3.5, 5.2, 6.4], "r²SCAN+rVV10": [0.09, 0.91, 3.3, 5.1, 6.3], "optB88-vdW": [0.19, 0.92, 3.2, 4.9, 6.2], "RPBE": [0.09, 0.82, 4.3, 5.9, 7.0], "bonds_at_the_saddle": "C–H 1.67 Å", "log10_prefactor": 13.1}, {"step": "CpH* → CpH(g)", "times": "4", "rev-vdW-DF2": [1.99, 1.99, -2.6, 1.0, 3.4], "r²SCAN+rVV10": [2.13, 2.13, -4.2, -0.3, 2.4], "optB88-vdW": [2.02, 2.02, -3.0, 0.7, 3.2], "RPBE": [1.03, 1.03, 7.6, 9.4, 10.6], "log10_prefactor": 18.5}, {"step": "Ni* → Ni(s)", "times": "2", "reaction_energy_eV": {"rev-vdW-DF2": 0.06, "r²SCAN+rVV10": -0.2, "optB88-vdW": 0.13, "RPBE": 0.2}}, {"step": "3/4 Ni(s) + Al* → 1/4 Ni3Al4(s)", "times": "4/3", "reaction_energy_eV": {"rev-vdW-DF2": -1.03, "r²SCAN+rVV10": -1.13, "optB88-vdW": -0.97, "RPBE": -0.96}}, {"step": "2 Ni3Al4(s) + Al* → 3 Ni2Al3(s)", "times": "1/6", "reaction_energy_eV": {"rev-vdW-DF2": -0.41, "r²SCAN+rVV10": -0.43, "optB88-vdW": -0.48, "RPBE": -0.31}}, {"step": "2/3 Ni(s) + Al* → 1/3 Ni2Al3(s)", "times": "3/2", "reaction_energy_eV": {"rev-vdW-DF2": -0.96, "r²SCAN+rVV10": -1.05, "optB88-vdW": -0.91, "RPBE": -0.89}}]}, {"dose": "Al(CH3)2Cl", "sum": "3 [Al(CH3)2Cl]2(g) + 6 Al* → 3 Al(CH3)Cl2(g) + 9 Al(CH3)*", "steps": [{"step": "[Al(CH3)2Cl]2(g) → 2 Al(CH3)2Cl*", "times": "3", "rev-vdW-DF2": [-2.13, 0.0, 4.4, 2.6, 1.0], "r²SCAN+rVV10": [-2.23, 0.0, 4.7, 3.8, 2.2], "optB88-vdW": [-2.18, 0.0, 4.5, 3.0, 1.4], "RPBE": [-0.93, 0.0, -0.5, -1.6]}, {"step": "Al(CH3)2Cl* → Al(CH3)Cl* + CH3*", "times": "6", "rev-vdW-DF2": [-0.25, 10.4, 10.8, 11.1], "r²SCAN+rVV10": [-0.2, 0.25, 10.3, 10.7, 11.0], "optB88-vdW": [-0.27, 10.5, 10.9, 11.2], "RPBE": [-0.36, 0.26, 10.1, 10.6, 10.9], "bonds_at_the_saddle": "Al–C 2.73 Å", "log10_prefactor": 12.9}, {"step": "Al(CH3)Cl* → Al(CH3)* + Cl*", "times": "3", "rev-vdW-DF2": [-0.47, 0.03, 12.2, 12.3, 12.3], "r²SCAN+rVV10": [-0.56, 0.0, 12.6, 12.6, 12.6], "optB88-vdW": [-0.46, 0.04, 12.1, 12.1, 12.2], "RPBE": [-0.53, 0.02, 12.2, 12.3, 12.3], "bonds_at_the_saddle": "Al–Cl 2.71 Å", "log10_prefactor": 12.5}, {"step": "Al(CH3)Cl* + Cl* → Al(CH3)Cl2*", "times": "3", "rev-vdW-DF2": [-0.18, 0.2, 10.6, 11.0, 11.2], "r²SCAN+rVV10": [-0.21, 0.24, 10.2, 10.6, 10.9], "optB88-vdW": [-0.22, 0.16, 10.9, 11.3, 11.5], "RPBE": [-0.1, 0.25, 10.1, 10.5, 10.9], "bonds_at_the_saddle": "Al–Cl 3.44 Å", "log10_prefactor": 12.7}, {"step": "Al(CH3)Cl2* → Al(CH3)Cl2(g)", "times": "3", "rev-vdW-DF2": [2.36, 2.36, -7.4, -3.2, -0.2], "r²SCAN+rVV10": [2.47, 2.47, -8.5, -4.1, -1.0], "optB88-vdW": [2.45, 2.45, -8.3, -3.9, -0.9], "RPBE": [1.61, 1.61, 0.7, 3.5, 5.4], "log10_prefactor": 17.6}, {"step": "Al* + CH3* → Al(CH3)*", "times": "6", "rev-vdW-DF2": [0.22, 0.93, 2.7, 4.4, 5.6], "r²SCAN+rVV10": [0.18, 0.99, 2.1, 3.9, 5.2], "optB88-vdW": [0.22, 0.98, 2.2, 4.0, 5.2], "RPBE": [0.11, 1.04, 1.6, 3.5, 4.8], "bonds_at_the_saddle": "Al–C 2.46 Å", "log10_prefactor": 12.6}]}, {"dose": "H2", "sum": "23/3 Al(CH3)* + 31/6 H2(g) + 4/3 C* → 23/3 Al* + 2/3 C2H4(g) + 23/3 CH4(g)", "steps": [{"step": "H2(g) → H2*", "times": "31/6", "rev-vdW-DF2": [-0.05, 0.0, 5.8, 5.7, 5.7], "r²SCAN+rVV10": [-0.05, 0.0, 5.8, 5.7, 5.7], "optB88-vdW": [-0.06, 0.0, 5.8, 5.7, 5.7], "RPBE": [0.01, 0.01, 5.8, 5.7, 5.7]}, {"step": "H2* → 2 H*", "times": "31/6", "rev-vdW-DF2": [-0.8, 0.24, 8.2, 8.4, 8.6], "r²SCAN+rVV10": [-0.92, 0.27, 7.9, 8.2, 8.4], "optB88-vdW": [-0.87, 0.26, 8.0, 8.3, 8.5], "RPBE": [-0.73, 0.32, 7.3, 7.7, 8.0], "bonds_at_the_saddle": "H–H 0.92 Å", "log10_prefactor": 10.6}, {"step": "Al(CH3)* + H* → Al* + CH4*", "times": "23/3", "rev-vdW-DF2": [0.25, 1.81, -6.1, -2.7, -0.4], "r²SCAN+rVV10": [0.35, 1.92, -7.2, -3.7, -1.2], "optB88-vdW": [0.31, 1.93, -7.3, -3.8, -1.3], "RPBE": [0.19, 1.82, -6.2, -2.8, -0.4], "bonds_at_the_saddle": "Al–C 2.22 Å, C–H 1.50 Å", "log10_prefactor": 13.2}, {"step": "CH4* → CH4(g)", "times": "23/3", "rev-vdW-DF2": [0.13, 0.13, 11.2, 11.2, 11.2], "r²SCAN+rVV10": [0.14, 0.14, 11.1, 11.2, 11.2], "optB88-vdW": [0.16, 0.16, 10.8, 11.0, 11.0], "RPBE": [-0.05, 0.0, 13.0, 12.8, 12.6], "log10_prefactor": 12.4}, {"step": "C* + H* → CH*", "times": "4/3", "rev-vdW-DF2": [-0.57, 1.39, -1.4, 2.9], "r²SCAN+rVV10": [-0.58, 1.54, -3.0, -0.2, 1.8], "optB88-vdW": [-0.5, 1.44, -1.9, 0.7, 2.5], "RPBE": [-0.61, 1.41, -1.7, 0.9, 2.7], "bonds_at_the_saddle": "C–H 1.79 Å", "log10_prefactor": 13.3}, {"step": "CH* + H* → CH2*", "times": "4/3", "rev-vdW-DF2": [0.58, 1.8, -5.9, -2.6, -0.2], "r²SCAN+rVV10": [0.78, 1.95, -7.5, -3.9, -1.3], "optB88-vdW": [0.6, 1.87, -6.7, -3.2, -0.8], "RPBE": [0.43, 1.81, -6.0, -2.7, -0.3], "bonds_at_the_saddle": "C–H 1.60 Å", "log10_prefactor": 13.3}, {"step": "2 CH2* → C2H4*", "times": "2/3", "rev-vdW-DF2": [1.93, -7.4, -3.8, -1.2], "r²SCAN+rVV10": [0.25, 2.03, -8.4, -4.6, -2.0], "optB88-vdW": [0.29, 1.98, -7.8, -4.1, -1.6], "RPBE": [0.29, 2.02, -8.2, -4.5, -1.8], "bonds_at_the_saddle": "C–C 2.36 Å", "log10_prefactor": 13.2}, {"step": "C2H4* → C2H4(g)", "times": "2/3", "rev-vdW-DF2": [1.66, 1.66, -0.6, 2.4, 4.4], "r²SCAN+rVV10": [1.77, 1.77, -1.8, 1.4, 3.6], "optB88-vdW": [1.71, 1.71, 2.0, 4.1], "RPBE": [1.17, 1.17, 4.6, 6.7, 8.1], "log10_prefactor": 16.9}]}]}, "competing_reactions": {"fastest_steps_of_each_reactant_and_ligand": {"NiCp2*": [{"step": "NiCp2* → Ni(Cp)* + (Cp)*", "values": "as above"}, {"step": "NiCp2* → Ni(cyclo[CCHCHCHCH])(Cp)* + H*", "rev-vdW-DF2": [-2.39, 0.3, 2.6, 4.2], "r²SCAN+rVV10": [-2.48, 1.42, -0.3, 2.0, 3.7], "optB88-vdW": [-2.47, 1.33, 0.6, 2.8, 4.4], "RPBE": [-1.8, 1.38, 0.0, 2.3, 4.0], "bonds_at_the_saddle": "C–H 1.75 Å", "log10_prefactor": 14.5}, {"step": "NiCp2* → NiCp2(g)", "rev-vdW-DF2": [1.91, 1.91, -1.6, 1.8, 4.2], "r²SCAN+rVV10": [1.6, 1.6, 1.6, 4.5, 6.5], "optB88-vdW": [1.95, 1.95, -2.1, 1.4, 3.9], "RPBE": [0.85, 0.85, 9.7, 11.2, 12.2], "log10_prefactor": 18.6}], "Al(CH3)2Cl*": [{"step": "Al(CH3)2Cl* → Al(CH3)Cl* + CH3*", "values": "as above"}, {"step": "Al(CH3)2Cl* → Al(CH3)2* + Cl*", "rev-vdW-DF2": [-0.07, 0.26, 10.1, 10.5, 10.9], "r²SCAN+rVV10": [-0.16, 0.26, 10.1, 10.5, 10.9], "optB88-vdW": [-0.02, 0.28, 9.8, 10.3, 10.7], "RPBE": [-0.14, 0.25, 10.1, 10.6, 10.9], "bonds_at_the_saddle": "Al–Cl 3.00 Å", "log10_prefactor": 12.8}, {"step": "Al(CH3)2Cl* → Al(CH3)2Cl(g)", "rev-vdW-DF2": [1.71, 1.71, 0.4, 3.4, 5.5], "r²SCAN+rVV10": [1.84, 1.84, -1.0, 2.3, 4.5], "optB88-vdW": [1.76, 1.76, -0.1, 3.0, 5.1], "RPBE": [0.93, 0.93, 8.6, 10.2, 11.3], "log10_prefactor": 18.4}], "H2*": [{"step": "H2* → H2(g)", "rev-vdW-DF2": [0.05, 0.05, 11.5, 11.4, 11.3], "r²SCAN+rVV10": [0.05, 0.05, 11.5, 11.4, 11.3], "optB88-vdW": [0.06, 0.06, 11.3, 11.3, 11.2], "RPBE": [-0.01, 0.0, 12.1, 11.9, 11.8], "log10_prefactor": 11.8}, {"step": "H2* → 2 H*", "values": "as above"}], "(Cp)*": [{"step": "(Cp)* → cyclo[CCHCHCHCH]* + H*", "rev-vdW-DF2": [0.04, 1.57, -2.0, 0.7, 2.6], "r²SCAN+rVV10": [0.0, 1.54, -1.6, 1.0, 2.9], "optB88-vdW": [-0.01, 1.61, -2.4, 0.3, 2.3], "RPBE": [-0.03, 1.7, -3.4, -0.5, 1.6], "bonds_at_the_saddle": "C–H 1.53 Å", "log10_prefactor": 14.5}, {"step": "(Cp)* → CHCHCHCHCH*", "rev-vdW-DF2": [0.2, 1.62, -3.2, -0.3, 1.7], "r²SCAN+rVV10": [0.08, 1.6, -3.1, -0.2, 1.8], "optB88-vdW": [0.13, 1.63, -3.4, -0.4, 1.7], "RPBE": [0.31, 1.69, -4.0, -1.0, 1.2], "bonds_at_the_saddle": "C–C 2.15 Å", "log10_prefactor": 13.9}], "CH3*": [{"step": "CH3* → CH2* + H*", "values": "as above"}, {"step": "CH3* → CH3(g)", "rev-vdW-DF2": [2.63, 2.63, -11.2, -6.5, -3.3], "r²SCAN+rVV10": [2.53, 2.53, -10.2, -5.7, -2.6], "optB88-vdW": [2.64, 2.64, -11.3, -6.7, -3.4], "RPBE": [2.27, 2.27, -7.3, -3.3, -0.6], "log10_prefactor": 16.6}]}, "the_precursor_alone": {"about": "One dose and purge of the precursor on the clean face at 400 °C, in rev-vdW-DF2's simulation.", "gases_given_off_less_taken_up_per_nm2": {"NiCp2(g)": -3.0, "CpH(g)": 2.7, "H2(g)": 1.7, "AlCp(g)": 0.22}, "left_on_each_nm2": {"cyclo[CCCHCHCH]*": 3.0, "Ni*": 0.2, "CH*": 0.13, "CHCHCH*": 0.05}, "one_of_its_routes": "Ni2Al3(s) + NiCp2(g) → 3 NiAl(s) + CpH(g) + cyclo[CCCHCHCH]* + 1/2 H2(g)", "steps": [{"step": "NiCp2(g) → NiCp2*", "values": "as above"}, {"step": "NiCp2* → Ni(Cp)* + (Cp)*", "values": "as above"}, {"step": "Ni(Cp)* → Ni(cyclo[CCHCHCHCH])* + H*", "rev-vdW-DF2": [0.26, 1.57, -2.4, 0.2, 2.0], "r²SCAN+rVV10": [0.27, 1.71, -3.9, -1.0, 1.0], "optB88-vdW": [0.21, 1.6, -2.7, 0.0, 1.8], "RPBE": [0.33, 1.71, -3.8, -1.0, 1.0], "bonds_at_the_saddle": "C–H 1.58 Å", "log10_prefactor": 14.0}, {"step": "Ni(cyclo[CCHCHCHCH])* → Ni* + cyclo[CCHCHCHCH]*", "rev-vdW-DF2": [0.49, 1.46, -1.6, 1.0, 2.9], "r²SCAN+rVV10": [0.84, 1.75, -4.6, -1.5, 0.8], "optB88-vdW": [0.36, 1.39, -0.9, 1.7, 3.4], "RPBE": [0.53, 1.59, -3.0, -0.1, 2.0], "bonds_at_the_saddle": "Ni–C 3.08 Å", "log10_prefactor": 13.9}, {"step": "cyclo[CCHCHCHCH]* → cyclo[CCCHCHCH]* + H*", "rev-vdW-DF2": [-0.36, 1.36, 0.0, 2.3, 3.9], "r²SCAN+rVV10": [-0.53, 1.3, 0.6, 2.8, 4.3], "optB88-vdW": [-0.41, 1.38, -0.2, 2.1, 3.7], "RPBE": [-0.24, 1.52, -1.7, 0.9, 2.7], "bonds_at_the_saddle": "C–H 1.65 Å", "log10_prefactor": 14.2}, {"step": "(Cp)* + H* → CpH*", "values": "as above"}, {"step": "CpH* → CpH(g)", "values": "as above"}, {"step": "2 H* → H2*", "times": "1/2", "rev-vdW-DF2": [0.8, 1.05, 2.4, 4.2, 5.6], "r²SCAN+rVV10": [0.92, 1.19, 0.9, 3.0, 4.5], "optB88-vdW": [0.87, 1.13, 1.5, 3.5, 5.0], "RPBE": [0.73, 1.05, 2.3, 4.2, 5.6], "bonds_at_the_saddle": "H–H 0.92 Å", "log10_prefactor": 13.4}, {"step": "H2* → H2(g)", "times": "1/2", "values": "as above"}, {"step": "Ni* → Ni(s)", "values": "as above"}, {"step": "Ni2Al3(s) → 2 NiAl(s) + Al*", "reaction_energy_eV": {"rev-vdW-DF2": 0.41, "r²SCAN+rVV10": 0.47, "optB88-vdW": 0.44, "RPBE": 0.33}}, {"step": "1/3 Ni(s) + Al* → 1/3 NiAl3(s)", "times": "3", "reaction_energy_eV": {"rev-vdW-DF2": -0.47, "r²SCAN+rVV10": -0.54, "optB88-vdW": -0.41, "RPBE": -0.43}}, {"step": "1/2 NiAl3(s) → 1/2 NiAl(s) + Al*", "times": "2", "reaction_energy_eV": {"rev-vdW-DF2": 0.09, "r²SCAN+rVV10": 0.14, "optB88-vdW": 0.04, "RPBE": 0.05}}]}, "by_thermodynamics": {"about": "Each reactant's most favourable overall reaction by itself or with the film, whatever its rate, among the calculated solids and this network's gases, by rev-vdW-DF2's free energy at 300 °C.", "NiCp2": {"reaction": "Ni2Al3(s) + NiCp2(g) → 3 NiAl(s) + 15/2 C(s) + 5/2 CH4(g)", "electronic energy, and free energy at 200, 300 and 400 °C with each gas at 1 bar, in eV": {"rev-vdW-DF2": [-6.35, -7.07, -7.21, -7.33], "r²SCAN+rVV10": [-6.23, -6.95, -7.09, -7.21], "optB88-vdW": [-6.35, -7.07, -7.21, -7.33], "RPBE": [-5.18, -5.9, -6.04, -6.17]}, "agreement": "The functionals agree on the sign at 300 °C, where they differ by up to 1.17 eV, or 17% of its mean size."}, "Al(CH3)2Cl": {"reaction": "Al(CH3)2Cl(g) → 1/6 Al4C3(s) + 1/3 AlCl3(s) + 3/2 CH4(g)", "electronic energy, and free energy at 200, 300 and 400 °C with each gas at 1 bar, in eV": {"rev-vdW-DF2": [-1.28, -1.12, -1.09, -1.06], "r²SCAN+rVV10": [-1.42, -1.27, -1.24, -1.2], "optB88-vdW": [-1.3, -1.15, -1.12, -1.08], "RPBE": [-0.7, -0.54, -0.51, -0.48]}, "agreement": "The functionals agree on the sign at 300 °C, where they differ by up to 0.73 eV, or 74% of its mean size."}, "H2": "none"}, "decomposition_in_the_gas": {"method": "Single points in Gaussian bases in our DFT code, on PBE0-D3(BJ) structures, for the single steps that a search with the learned potential OrbMol-v2 found likeliest. Saddles have transition-state theory's rates, and bonds that break without one a ceiling, from rejoining at every collision. The rates are for 10 Pa of the vapour in 100 Pa of N2, and are forward ones alone, so less is lost where the products rejoin. Surfaces, chains and routes of several steps aren't counted, and can be far faster. Against 5 measured rates of silanes' and aluminium alkyls' eliminations at high pressure, the rates were off by a mean factor of 18.1 in ωB97M-V, 19.8 in PBE0-D3(BJ) and 86.0 in r²SCAN-D4. As free-energy barriers, in ωB97M-V, 8 differences between them of over 0.2 eV (0.68 on average) were 29% off, and 100% had the right sign. So ωB97M-V missed our pass mark (tenfold, with differences under 50% off and 85% right in sign). No transition metal's rate was checked, nor the slowing at low pressure. These rates aren't in the simulation.", "NiCp2": {"fastest_at_400_°C": "NiCp2 → NiCp + Cp", "doubts": ["Some of these results are doubtful; see the notes after them."], "log10 of a ceiling on the calculated channels' forward rate per second at 200, 300 and 400 °C": {"ωB97M-V": [-16.3, -10.0, -5.5], "PBE0-D3(BJ)": [-17.3, -10.8, -6.2], "r²SCAN-D4": [-20.6, -13.5, -8.5], "ωB97M(2)": [-19.8, -12.8, -7.9], "CCSD(T)": [-20.6, -13.5, -8.5]}, "notes_on_the_results": {"doubts": ["ωB97M-V's energy of NiCp2 → NiCp + Cp is 38 kJ/mol below CCSD(T)'s 390 (both electronic), so the main value is unsure."]}}, "Al(CH3)2Cl": {"fastest_at_400_°C": "Al(CH3)2Cl → Al(CH3)Cl + CH3", "doubts": ["Some of these results are doubtful; see the notes after them."], "log10 of a ceiling on the calculated channels' forward rate per second at 200, 300 and 400 °C": {"ωB97M-V": [-21.8, -14.8, -9.9], "PBE0-D3(BJ)": [-19.4, -12.7, -8.2], "r²SCAN-D4": [-18.0, -11.5, -7.2], "ωB97M(2)": [-21.3, -14.4, -9.6], "CCSD(T)": [-20.6, -13.8, -9.1]}, "notes_on_the_results": {"doubts": ["The splitting of Al2(CH3)4Cl2 isn't counted as decomposition. In ωB97M-V, 0.942% of the formula units in 10 Pa are single Al(CH3)2Cl at 100 °C, and 100% at 400 °C. The total lacks their reactions with each other, and the oligomers' own channels."]}}, "H2": {"fastest_at_400_°C": "H2 → 2 H", "log10 of a ceiling on the calculated channels' forward rate per second at 200, 300 and 400 °C": {"ωB97M-V": [-39.8, -31.6, -25.8], "PBE0-D3(BJ)": [-38.0, -30.1, -24.5], "r²SCAN-D4": [-39.4, -31.3, -25.6], "ωB97M(2)": [-39.8, -31.6, -25.8], "CCSD(T)": [-40.2, -31.9, -26.1]}}}}, "simulated_growth": {"about": "Simulated every 25 °C. Growth is the metal's atoms a nm² in the last cycle, and counts from 0.15. It's unlimited, as in chemical vapour deposition, if it's over 30 or if a dose of the precursor by itself still deposits over a quarter as much after 200 to 1,900 s of it, on the shared steps, which lack any traps or routes that this cycle's add. That deposit may then still be changing, by tenfold or more. What one reactant deposits otherwise is named at about that share, and etching is a net loss of the metal. Such rates assume an endless supply of gas. Self-limited growth needn't be saturated, since the cycle may clear the residues that stop a reactant by itself. A window is where growth is self-limited, the metal's share of the deposit is within 9 at.% of the film's, the precursor doesn't go on depositing with its residues, and no foreign solid is named. One is named only if it's favoured at the end of every dose (in unlimited growth, of the precursor's), among the elements and the incomplete set of compounds, nearly all binary, that were calculated. The face also has to hold over one atom a nm² of each of its foreign elements, even if only in whole ligands, so a solid may be favoured within a window too. Of several, the one that gains most for each of its atoms is named, though another may be more stable. All four functionals put every checked deposition from a halide, a carbonyl or RuO4 too far uphill, by about half of its enthalpy's mean size, so a lack of growth, or etching, may be false even where they agree.", "doubt": "The precursor's carbon has no sink in the model's main runs, so any that stays shuts the face, and limits the growth by assumption. A lack of deposition by the precursor alone, or a window's upper end, is therefore no sign that it's stable. In the other limit, if its carbon can also become graphite with no barrier, which may be too easy, the precursor alone first goes on depositing at 450 °C in rev-vdW-DF2. Only bare C atoms and chains become graphite, so any other fragments can jam the face, and delay that by over 100 K.", "rev-vdW-DF2": {"°C": [100, 150, 200, 250, 300, 350, 400], "Ni in a cycle": [0, 0.0074, 0, 0, 0, 0, 0], "Al in a cycle": [0, 0, 0, 0, 0, 0, 0], "Ni from the precursor alone, with no sink for its carbon": [0, 0, 0, 0, 0, 0, 0], "Ni from the precursor alone, if its residues can form solids, and its carbon graphite, with no barrier": [0, 0, 0, 0, 0, 0, 0], "atoms from Al(CH3)2Cl alone, in one dose after a long exposure of the clean face": [0, 0, 0, 0, 0.64, 7.2, 44], "still_changing_in_the_last_cycle": "175 °C", "C left in broken ligands by its first dose": [15, 15, 15], "at_400_°C_where_the_cycles_give_no_growth": {"left_on_each_nm2": {"Al*": 5.5, "cyclo[CCCHCHCH]*": 3.1, "Al(CH3)*": 0.29}, "most_limiting_step": "2 H* → H2*, in the dose and purge of Al(CH3)2Cl. Its barrier on the bare face is 1.05 eV. Made ten times faster both ways, it raises the growth a few cycles later from 1.6e-05 to 2.9e-05, the most of 9 tried that pile up no residue. Over the last 20 of 200 more cycles the mean growth is 8.1e-05 with that haste, and 5.2e-07 without."}}, "r²SCAN+rVV10": {"outcomes": {"50 to 125 °C": "no growth of Ni2Al3", "150 to 250 °C": "no growth of Ni2Al3, with solid C favoured", "275 °C": "no growth of Ni2Al3, with solid C favoured; the co-reactant by itself, from the clean face, goes on depositing its own metal", "300 to 475 °C": "the cycles deposit an excess of the co-reactant's metal, with solid C favoured; the co-reactant by itself, from the clean face, goes on depositing its own metal", "500 to 650 °C": "the cycles deposit an excess of the co-reactant's metal, with solid Al4C3 favoured; the co-reactant by itself, from the clean face, goes on depositing its own metal"}, "°C": [100, 150, 200, 250, 300, 350, 400], "Ni in a cycle": [0, 0, 0, 0, 0, 0], "Al in a cycle": [0, 0, 0, 0.034, 12, 83], "Ni from the precursor alone, with no sink for its carbon": [0, 0, 0, 0.011, 0, 0, 0], "Ni from the precursor alone, if its residues can form solids, and its carbon graphite, with no barrier": [0, 0, 0, 0.011, 0, 0, 0.009], "atoms from Al(CH3)2Cl alone, in one dose after a long exposure of the clean face": [0, 0, 0, 0.058, 1.7, 84, 470], "C left in broken ligands by its first dose": [0, 0.71, 3.1, 7.0, 12, 13], "at_275_°C_where_the_cycles_give_no_growth": {"left_on_each_nm2": {"Al*": 6.2, "Al(CH3)*": 3.8, "CH*": 2.1, "cyclo[CCCHCHCH]*": 1.7}, "most_limiting_step": "The face is still slowly filling with C, of which the doses remove less than they bring."}}, "optB88-vdW": {"outcomes": {"50 to 100 °C": "no growth of Ni2Al3", "125 to 275 °C": "no growth of Ni2Al3, with solid C favoured", "300 to 450 °C": "no growth of Ni2Al3, with solid C favoured; the co-reactant by itself, from the clean face, goes on depositing its own metal", "475 to 500 °C": "the cycles deposit an excess of the co-reactant's metal, with solid C favoured; the co-reactant by itself, from the clean face, goes on depositing its own metal", "550 to 650 °C": "the cycles deposit an excess of the co-reactant's metal, off the film's composition, with solid Al4C3 favoured; the co-reactant by itself, from the clean face, goes on depositing its own metal"}, "°C": [100, 150, 200, 250, 300, 350, 400], "Ni in a cycle": [0, 0.013, 0, 0, 0, 0, 0], "Al in a cycle": [0, 0.013, 0, 0, 0, 0, 0], "Ni from the precursor alone, with no sink for its carbon": [0, 0, 0, 0, 0, 0, 0], "Ni from the precursor alone, if its residues can form solids, and its carbon graphite, with no barrier": [0, 0, 0, 0, 0, 0, 0], "atoms from Al(CH3)2Cl alone, in one dose after a long exposure of the clean face": [0, 0, 0, 0, 0.47, 5.4, 35], "still_changing_in_the_last_cycle": "150 °C", "C left in broken ligands by its first dose": [15, 16, 16], "at_400_°C_where_the_cycles_give_no_growth": {"left_on_each_nm2": {"Al*": 6.7, "cyclo[CCCHCHCH]*": 2.9, "Al(CH3)*": 0.99}, "most_limiting_step": "CH2* + CH* → CH2CH*, in the dose and purge of H2. Its barrier on the bare face is 2.35 eV. Made ten times faster both ways, it raises the growth a few cycles later from 2.6e-06 to 0.00014, the most of 51 tried that pile up no residue. Over the last 20 of 200 more cycles the mean growth is 0.0014 with that haste, and 0.00018 without."}}, "RPBE": {"outcomes": {"50 to 125 °C": "no growth of Ni2Al3", "150 to 225 °C": "no growth of Ni2Al3, with solid C favoured", "250 to 275 °C": "no growth of Ni2Al3, with solid C favoured; the co-reactant by itself, from the clean face, goes on depositing its own metal", "300 to 650 °C": "the cycles deposit an excess of the co-reactant's metal, with solid C favoured; the co-reactant by itself, from the clean face, goes on depositing its own metal"}, "°C": [100, 150, 200, 250, 300, 350, 400], "Ni in a cycle": [0, 0, 0, 0, 0, 0, 0], "Al in a cycle": [-0.0069, -0.011, 0, 0, 3.1, 21, 84], "Ni from the precursor alone, with no sink for its carbon": [0, 0, 0, 0, 0, 0, 0], "Ni from the precursor alone, if its residues can form solids, and its carbon graphite, with no barrier": [0, 0, 0, 0, 0, 0, 0], "atoms from Al(CH3)2Cl alone, in one dose after a long exposure of the clean face": [0, 0, 0, 0.27, 2.3, 47, 230], "still_changing_in_the_last_cycle": "150 and 325 °C", "where_the_film_loses_almost_only_Al,_which_can't_last": "100 to 125 °C", "C left in broken ligands by its first dose": [0, 0, 0, 0, 0], "at_275_°C_where_the_cycles_give_no_growth": {"left_on_each_nm2": {"Al*": 11, "CH*": 3.7, "Al(CH3)*": 0.95}}}, "rev-vdW-DF2, if every adsorbate crowds every other": {"50 to 125 °C": "no growth of Ni2Al3", "150 to 575 °C": "no growth of Ni2Al3, with solid C favoured", "600 to 650 °C": "self-limited growth, with solid C favoured"}, "rev-vdW-DF2, if a metal atom can join or leave the film with one halogen, as at a kink": {"50 to 75 °C": "no growth of Ni2Al3", "100 to 275 °C": "no growth of Ni2Al3, with solid C favoured", "300 to 425 °C": "no growth of Ni2Al3, with solid C favoured; the co-reactant by itself, from the clean face, goes on depositing its own metal", "450 to 500 °C": "the cycles deposit an excess of the co-reactant's metal, with solid C favoured; the co-reactant by itself, from the clean face, goes on depositing its own metal", "525 to 575 °C": "the cycles deposit an excess of the co-reactant's metal, with solid Al4C3 favoured; the co-reactant by itself, from the clean face, goes on depositing its own metal", "600 to 650 °C": "the cycles deposit an excess of the co-reactant's metal, off the film's composition, with solid Al4C3 favoured; the co-reactant by itself, from the clean face, goes on depositing its own metal"}}, "one_simulated_cycle": {"about": "Cycle 100 of rev-vdW-DF2's simulation at 400 °C, on each nm². Only the largest amounts are given.", "doses": [{"dose": "NiCp2", "gases_given_off_less_taken_up": {"H2(g)": 0.068, "Al(CH3)3(g)": 0.017, "CH3(g)": 0.015}, "left_after_its_purge": {"Al*": 5.5, "cyclo[CCCHCHCH]*": 3.1, "C*": 0.32, "Al(CH3)*": 0.18, "CH*": 0.17, "Cl*": 0.054}, "change_in_solids": {"NiAl3(s)": 0.032}}, {"dose": "Al(CH3)2Cl", "gases_given_off_less_taken_up": {"Al(CH3)2Cl(g)": -88000, "Al(CH3)Cl2(g)": 44000, "Al(CH3)3(g)": 44000, "CH3(g)": 45, "[Al(CH3)2Cl]2(g)": -25, "AlCl(g)": 21, "AlH(CH3)2(g)": 4.7}, "left_after_its_purge": {"Al*": 5.4, "cyclo[CCCHCHCH]*": 3.1, "C*": 2.5, "Al(CH3)*": 1.3, "Cl*": 0.062}, "change_in_solids": {"NiAl3(s)": -0.092, "Ni2Al3(s)": 0.044}}, {"dose": "H2", "gases_given_off_less_taken_up": {"H2(g)": -3.1, "Al(CH3)3(g)": 0.84, "CH4(g)": 0.15, "C2H2(g)": 0.12, "CH3(g)": 0.092, "C2H4(g)": 0.05, "AlH(CH3)2(g)": 0.037}, "left_after_its_purge": {"Al*": 5.5, "cyclo[CCCHCHCH]*": 3.1, "Al(CH3)*": 0.29, "C*": 0.26, "CH*": 0.19, "Cl*": 0.055}, "change_in_solids": {"NiAl3(s)": 0.06, "Ni2Al3(s)": -0.029}}]}, "simulated_window_up_to_400_°C": {"rev-vdW-DF2": "none", "r²SCAN+rVV10": "none", "optB88-vdW": "none", "RPBE": "none", "agreement": "No functional has one.", "rev-vdW-DF2, if every adsorbate crowds every other": "none", "rev-vdW-DF2, if a metal atom can join or leave the film with one halogen, as at a kink": "none"}}